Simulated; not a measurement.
{"step": "Mo(C6H6)2* → Mo(cyclo[CCHCHCHCHCH])(C6H6)* + H*", "covered_by": "C6H6*, 2 in the cell, or 1.2 a nm²", "abbreviations": {"C6H6": "benzene, C6H6"}, "face": "Mo(321)", "about": "Part of a network of reactions for the thermal atomic layer deposition of Mo on itself. The slab was cut from the crystal at rev-vdW-DF2's lattice (a = 3.149 Å), and is 8.2 Å thick, with its lowest 45% of atoms held. It has narrow (110) terraces, between close-packed steps. In rev-vdW-DF2's tests of this slab with Cl, CO and an adatom, a finer k-mesh than the energies' moved an energy of adsorption by up to 0.02 eV (0.9%), a wider cell (where the site was the same) by 0.010 eV (0.5%), and more held layers by 0.007 eV (0.4%), where the percentages are of those energies' mean size.", "method": "Plane-wave PAW DFT in our DFT code. rev-vdW-DF2 made the structures and vibrations, from starts that learned potentials proposed, and r²SCAN+rVV10, optB88-vdW and RPBE are single points on those structures. optB88-vdW is close kin to rev-vdW-DF2, so their agreement shows little. RPBE has no dispersion, so it binds large fragments too weakly, to the slab and to each other. A star marks what is adsorbed. Energies are electronic, with no zero-point energy unless they say so. PET-MAD ran with D3 dispersion. The slab is Mo99, with its lowest 45 atoms held, in a cell of 1.67 nm² by 25 Å, with a dipole correction. Its k-mesh is 2×2 shifted for structures and 2×2 shifted for energies, which are extrapolated from a Gaussian smearing of 0.2 eV. Each energy had a search for lower electronic states. rev-vdW-DF2's also tested for a magnet, and the other methods have spin only where it found one. In a bond or a structure the slab's atoms are marked (s) and the layer's (l), and z is from the slab's highest atom under the layer alone. Atoms count as bonded within 1.22 times the sum of their covalent radii plus 0.1 Å, and hollows of different stacking aren't told apart. Wavenumbers are with the slab held still, so by the reduced mass the stretch of a bond to one of its atoms is too low, by up to about half where that atom is much the lighter. The layer is held still too, so the stretch of a heavy atom's bond to one of its light atoms can be several times too low. The layer's copies are spectators, and whatever the equation names is added to them. Every structure has that same count, which stay whole on the slab but are arranged anew, and its energy is taken against the layer alone, as its own search arranged it, which needn't be the lowest way. What is added can squeeze the spectators into the rest of a small cell, which can cost more than on a wide face at this coverage. Only a metal atom that is added, bare or in a complex, may bond to spectators, and not if one of its ligands is their like. Any other bond to one counts as another species, and so as another step. Whether such a layer would form, or last at a process's temperature, isn't tested here. Each reactant and product is at its lowest found, in a cell of its own with the whole layer. But Mo(C6H6)2* was sought by landing the free molecule, so a lower form may lie behind a barrier. A path may pass through such a form, and the values still count from the given one.", "the_layer_alone_in_rev-vdW-DF2": {"copies_by_their_bonds": {"C to 1 Mo (×2); C to 2 Mo (×4)": 2}}, "search": "The learned potential PET-MAD began 18 scans and 40 guesses with the bonds half made, tried tops in 64 further arrangements of the spectators, and refined the lowest. A further search put DFT's top on the clean face among the spectators. Another search began from a low pose of Mo(C6H6)2* that DFT had relaxed. DFT tried only the lowest few paths, and a lower one may exist. Moves between sites, of the spectators too, are taken to be faster than the step.", "known_errors": ["Against 15 barriers of small molecules on Ru, Rh, Ir and NiAl, derived from measurements (three are those of functionals that match molecular beams, one of them RPBE), the mean absolute error was 0.41 eV (46% of the mean size) in rev-vdW-DF2, 0.50 (55%) in r²SCAN+rVV10, 0.35 (39%) in optB88-vdW and 0.16 (18%) in RPBE. On average rev-vdW-DF2 put the 7 from the gas 0.56 eV (77%) too low, the 5 splittings on the surface 0.29 eV (31%) too low and the 3 recombinations 0.28 eV (22%) too high. In rev-vdW-DF2, 29 differences between them of over 0.2 eV (0.87 on average) were 58% off, and 86% had the right sign. So rev-vdW-DF2 missed our pass mark (0.2 eV and 25%, with differences under 50% off and 85% right in sign). RPBE met it. Trends between faces are barely tested. No measured case had a halogen, a precursor or a large ligand, or was on Mo or a silicide.", "In all 26 whole reactions that were checked against tabulated enthalpies (of metal halides, carbonyls and RuO₄), all four methods put the way from the gaseous precursor to the film too far uphill, by a mean 1.6 to 1.9 eV a molecule (47% to 57% of the mean size). Their spread doesn't show this error, and how it's shared among the steps is unknown.", "That check is of clean faces. Among spectators only two values were checked, water's binding among O on Ru and CO's barrier to burning among O on Rh (with 0.44 of a layer, against the measured 0.5), and the mean absolute error was 0.18 eV (20% of the mean size) in rev-vdW-DF2, 0.33 (37%) in r²SCAN+rVV10, 0.18 (21%) in optB88-vdW and 0.27 (30%) in RPBE. These are too few for a pass.", "A lower arrangement may exist. A fragment that is no step's reactant has seldom had such a start.", "Of 161 random states and tops on covered faces, a search twice as long from another seed found one lower by over 0.1 eV for 29 (18%), by 1.12 eV at most, and only a higher one for 25. It found one for 1 of the 2 that had none.", "In 14 random cases with no spin in the narrower cells, VASP's r²SCAN+rVV10 gave the saddles' heights over their two ends within 0.008 eV of this program's on average (1.0% of their mean size), and 0.04 eV at worst."], "outcome": "The top is a saddle that was converged on DFT's forces, with a negative curvature along its mode. DFT relaxations from its two sides gave the structures before and after it. Those could stop at 0.05 eV/Å, so either may be a shelf and no true minimum. It's the highest point of a path of several stages, not all of which DFT followed.", "top_above_the_reactants_eV": {"covered": {"rev-vdW-DF2": 0.36, "r²SCAN+rVV10": 0.32, "optB88-vdW": 0.53, "RPBE": 0.67, "range": "0.35 eV, 74% of their mean size (0.21 eV without RPBE)"}}, "top_above_the_free_molecule_eV": {"covered": {"rev-vdW-DF2": -4.16, "r²SCAN+rVV10": -4.72, "optB88-vdW": -3.59, "RPBE": -0.47, "range": "4.25 eV, 131% of their mean size (1.13 eV without RPBE)", "signs": "agree"}, "clean": {"rev-vdW-DF2": -4.95, "r²SCAN+rVV10": -5.55, "optB88-vdW": -4.52, "RPBE": -1.94}}, "rise_of_the_top_from_the_clean_face_eV": {"rev-vdW-DF2": 0.78, "r²SCAN+rVV10": 0.83, "optB88-vdW": 0.94, "RPBE": 1.46, "range": "0.68 eV, 68% of their mean size (0.16 eV without RPBE)", "signs": "agree"}, "entrance": "PET-MAD pressed the molecule through the layer onto the slab and lifted it off in several ways, and DFT relaxed only the highest point of the lowest one or two, with the height of its centre held and springs that keep its bonds from stretching far, which can raise it. A point whose layer then moved by over 0.8 Å is passed over, so the easiest way in may be lower. It lay 4.4 Å from the slab, and at -0.45 eV against the free molecule in rev-vdW-DF2. So no clear barrier over the gas was seen, but the potential may hide one further in. The layer moved by up to 0.3 Å in that relaxation, so a point further in may lie higher.", "rates": {"about": "By transition-state theory, at kT/h over the highest in free energy of the top and the two sides, with no tunnelling, diffusion or count of equivalent paths. Where two fragments meet, a constant is per site, and is to be multiplied by both coverages. The adsorbate's atoms vibrate harmonically on a rigid slab, with imaginary modes and those under 50 cm⁻¹ raised to that, which understates the entropy of what is loosely bound. They leave out the layer's own vibrations and the entropy of its arrangements. The products apart have no energy here, so no rise to them is counted.", "°C": [200, 300, 400], "forward": {"rev-vdW-DF2_zero_point_change_to_the_top_eV": -0.16, "rev-vdW-DF2_prefactor_over_the_top_at_300_°C_per_s": "3.2e+12", "log10_rate_constant_per_s": {"rev-vdW-DF2": [10.3, 10.7, 11.0], "r²SCAN+rVV10": [10.8, 11.1, 11.4], "optB88-vdW": [8.4, 9.2, 9.7], "RPBE": [7.0, 8.0, 8.7], "range": [3.8, 3.1, 2.7], "range_without_RPBE": [2.4, 1.9, 1.7]}}, "from_the_gas": {"about": "Of an ideal gas that is trapped at every collision, and then either leaves or takes this step, on 15 sites a nm². It assumes a free way to where the path begins, which may be a ready hole in the layer, so the real chance may be orders of magnitude lower.", "collisions_per_site_and_s_at_10_Pa": [5100.0, 4600.0, 4300.0], "log10_chance_per_collision_if_the_way_in_is_free": {"rev-vdW-DF2": [0.0, 0.0, 0.0], "r²SCAN+rVV10": [0.0, 0.0, 0.0], "optB88-vdW": [0.0, 0.0, 0.0], "RPBE": [0.0, 0.0, 0.0], "range": [0.0, 0.0, 0.0], "range_without_RPBE": [0.0, 0.0, 0.0]}}}, "in_rev-vdW-DF2": {"apart": {"Mo(C6H6)2*": "Mo to 6 Mo; C to 2 Mo (×5); C to 1 Mo (×4)", "H*": "H to 2 Mo"}, "along_the_path": {"before": {"eV_against_the_top_on_the_structures_mesh": -0.36, "parting_C20–H21_Å": 1.11, "bonded": "Mo to 6 Mo; C to 2 Mo (×5); C to 1 Mo (×5)"}, "top": {"eV_against_the_top_on_the_structures_mesh": 0.0, "parting_C20–H21_Å": 1.5, "bonded": "Mo to 6 Mo; C to 2 Mo (×6); C to 1 Mo (×4); H to 1 Mo"}, "after": {"eV_against_the_top_on_the_structures_mesh": -0.75, "parting_C20–H21_Å": 2.9, "bonded": "Mo to 6 Mo; C to 2 Mo (×6); C to 1 Mo (×4); H to 3 Mo"}}, "at_the_top": {"bonds_to_the_slab_Å": {"Mo1–Mo(s)": [2.57, 2.58, 2.74, 2.84, 3.07, 3.12], "C2–Mo(s)": [2.37, 2.54], "C4–Mo(s)": [2.38, 2.49], "C6–Mo(s)": [2.18], "C8–Mo(s)": [2.45, 2.69], "C10–Mo(s)": [2.23], "C12–Mo(s)": [2.43, 2.46], "C14–Mo(s)": [2.43], "C16–Mo(s)": [2.21, 2.44], "C18–Mo(s)": [2.36], "C20–Mo(s)": [2.17, 2.52], "H21–Mo(s)": [1.8]}, "own_bonds_Å": {"C2–C4": 1.49, "Mo1–C6": 2.54, "C4–C6": 1.48, "Mo1–H7": 2.12, "C6–C8": 1.48, "C8–C10": 1.44, "C2–C12": 1.48, "C10–C12": 1.44, "Mo1–C14": 2.4, "C14–C16": 1.5, "C16–C18": 1.49, "C18–C20": 1.51, "Mo1–C22": 2.36, "C20–C22": 1.46, "Mo1–C24": 2.2, "C14–C24": 1.45, "C22–C24": 1.43}, "bader_charge_e": -2.48, "bader_charges_e": {"Mo1": 0.43, "C2": -0.24, "C4": -0.24, "C6": -0.27, "C8": -0.21, "C10": -0.18, "C12": -0.25, "C14": -0.25, "C16": -0.33, "C18": -0.24, "C20": -0.38, "C22": -0.18, "C24": -0.18}, "work_function_eV": {"the_layer_alone": 3.82, "with_it": 3.34}, "wavenumbers_cm-1": "975i 99 102 132 152 162 168 184 194 218 260 264 275 306 312 331 383 438 448 494 520 531 540 561 576 579 659 689 715 733 742 761 767 792 803 808 814 826 849 860 892 907 935 942 954 1005 1019 1044 1075 1080 1086 1159 1170 1213 1224 1244 1272 1283 1318 1328 1332 1354 1368 1680 2518 2819 2910 2947 2988 3007 3010 3015 3023 3057 3061", "to_the_nearest_spectators_Å": ["H19–H(l) 1.94", "H9–H(l) 2.75"], "structure_Å": "Mo1 0.00 0.00 0.73; C2 -4.90 -0.11 1.51; H3 -5.47 -0.90 2.02; C4 -3.49 -0.47 1.23; H5 -3.24 -1.52 1.40; C6 -2.37 0.46 1.49; H7 -1.56 0.02 2.16; C8 -2.77 1.87 1.77; H9 -1.97 2.53 2.16; C10 -4.11 2.19 2.18; H11 -4.29 3.12 2.73; C12 -5.19 1.28 1.93; H13 -6.12 1.47 2.50; C14 1.86 -0.44 2.19; H15 1.88 -1.31 2.86; C16 3.19 -0.02 1.64; H17 4.03 -0.31 2.31; C18 3.30 1.36 1.09; H19 4.00 2.00 1.65; C20 1.99 2.08 0.86; H21 1.96 3.57 0.98; C22 0.96 1.84 1.86; H23 0.33 2.68 2.17; C24 0.96 0.62 2.61; H25 0.39 0.54 3.54; Mo(s) 2.03 0.44 -1.60; Mo(s) -0.37 -0.93 -1.64; Mo(s) -2.37 0.68 -0.68; Mo(s) 0.06 2.10 -0.76; Mo(s) -0.18 -2.95 -0.08; Mo(s) 2.15 -1.55 0.05; Mo(s) -4.71 -0.54 -0.81; Mo(s) -6.61 0.98 -0.02; Mo(s) -4.32 2.49 -0.02; Mo(s) -1.96 3.68 -0.05; Mo(s) 4.55 -0.26 -0.09; Mo(s) 2.41 3.47 -0.76; H(l) 5.15 3.56 1.81; H(l) -2.38 5.18 1.58"}}, "doubts": ["Some of these results are doubtful; see the notes after them."], "notes_on_the_results": {"doubts": ["Mo(C6H6)2* has a ring that lies on the surface, and holds its Mo by only one carbon, so it's well on the way to splitting.", "Mo(C6H6)2* on the clean face has a ring that lies on the slab, and holds its Mo by only one carbon, so it's well on the way to splitting."]}, "run_times": ["a search for a fragment's layers with the learned potential PET-MAD (207 atoms): 6,317 s on 16 vCPUs (AMD EPYC).", "anneals by molecular dynamics, and relaxations with a learned potential, and not DFT (123 atoms): 147 s on one shared H100.", "relaxations with a learned potential, and not DFT (123 atoms): 2 s on one shared H100.", "rev-vdW-DF2 relaxation of a slab in our DFT code, 4 runs (123 atoms): 201 to 451 s each on 16 vCPUs (AMD EPYC).", "rev-vdW-DF2 single point on a slab in our DFT code, with a search for lower electronic states, 4 runs (123 to 148 atoms): 87 to 1,463 s each on 16 vCPUs (AMD EPYC, Intel Xeon).", "a search for a fragment's poses with the learned potential PET-MAD (124 atoms): 1,890 s on 16 vCPUs (AMD EPYC).", "a search for a step's saddles with the learned potential PET-MAD, 4 runs (124 to 148 atoms): 572 to 4,869 s each on 16 vCPUs (AMD EPYC, Intel Xeon).", "a search for a fragment's poses among spectators with the learned potential PET-MAD (148 atoms): 2,065 s on 16 vCPUs (Intel Xeon).", "rev-vdW-DF2 search for a saddle and its ends in our DFT code, with the learned potential PET-MAD choosing the steps, 2 runs (148 atoms): 1,080 to 3,411 s each on 16 vCPUs (AMD EPYC, Intel Xeon).", "r²SCAN+rVV10 single point on a slab in our DFT code, with a search for lower electronic states, 2 runs (123 to 148 atoms): 324 to 945 s each on 16 vCPUs (Intel Xeon).", "optB88-vdW single point on a slab in our DFT code, with a search for lower electronic states, 2 runs (123 to 148 atoms): 144 to 148 s each on 16 vCPUs (Intel Xeon).", "RPBE single point on a slab in our DFT code, with a search for lower electronic states, 2 runs (123 to 148 atoms): 43 to 83 s each on 16 vCPUs (AMD EPYC, Intel Xeon).", "rev-vdW-DF2 force constants of an adsorbate by finite differences in our DFT code, 5 runs (148 atoms): 1,085 to 3,966 s each on 16 vCPUs (AMD EPYC, Intel Xeon)."]}